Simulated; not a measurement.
{"series": "Core levels after adsorption of the chlorosilanes on hydroxylated MgO(111), with 13.1 bridging OH per nm²", "what_changes": "the number of Cl", "about": "These values are gathered from the members' own records, and the series may have further members that aren't given here. A pair of members is compared in the methods that have both. The methods disagree on it if two put it in opposite orders, each by more than any stated margin, and it's otherwise too close to tell if one is within that margin. Signs are counted likewise. A percentage is null where the mean size is within the margin. Agreement between methods doesn't show that they're right.", "quantities": [{"quantity": "Si 2p3/2 binding energy from the clean face's vacuum level, in eV", "methods_and_checks": ["Plane-wave PAW DFT in VASP 6.6.1, as the difference of total energies with and without a core hole, corrected on a surface for the hole's periodic images. Each functional takes the same structure, which r²SCAN+rVV10 in our DFT code relaxed, mostly from a learned potential's proposal. Each element's binding energies are tied to one measured line, so the functionals' agreement on their size shows little, and it's their changes between members that test them. The runs have a frozen core, and on our test molecules r²SCAN's 2p shifts of Al, Si, P and S were on average 6 to 7% larger than all-electron PySCF's, by up to 0.6 eV, and some metals' were off by as large a share or more. A small shift whose initial- and final-state parts nearly cancel can be off by a larger one. A member with unlike atoms of an element gives the sort that its note names. Unless the quantity names an element, that atom can be of another element from one member to the next, as the one that binds comes first. Outside metals each face has its own zero, its vacuum level, so a change of binding energy between faces includes that of their potentials, and spectra wouldn't show it as it stands. Members can differ in their site and coverage, and their own records have the known errors."], "members": [{"member": "SiH2Cl2", "note": "2p3/2 of Si in SiH2Cl2, bonded to 2 H and 2 Cl, and to O of the surface; its sort is unchecked against measurements", "r²SCAN": 104.91, "HSE06": 104.94, "PBEsol": 104.79}, {"member": "SiCl4", "note": "2p3/2 of Si in SiCl4, bonded to 4 Cl, and to O of the surface; its sort is unchecked against measurements", "r²SCAN": 106.33, "HSE06": 106.38, "PBEsol": 106.12}], "agreement": {"margin": 0.1, "all methods": {"on_each_member's_sign": {"agree": 2, "disagree": 0}, "on_each_pair's_order": {"agree": 1, "disagree": 0}}, "HSE06 against r²SCAN": {"on_each_member's_sign": {"agree": 2, "disagree": 0}, "on_each_pair's_order": {"agree": 1, "disagree": 0}, "mean_difference": 0.04, "mean_absolute_difference_as_percent_of_the_mean_size": 0.0, "mean_absolute_difference_in_changes_between_members_as_percent_of_their_mean_size": 1.4}, "PBEsol against r²SCAN": {"on_each_member's_sign": {"agree": 2, "disagree": 0}, "on_each_pair's_order": {"agree": 1, "disagree": 0}, "mean_difference": -0.165, "mean_absolute_difference_as_percent_of_the_mean_size": 0.2, "mean_absolute_difference_in_changes_between_members_as_percent_of_their_mean_size": 6.3}}}, {"quantity": "shift of the named atom's line from the free molecule's, in eV", "methods_and_checks": ["Plane-wave PAW DFT in VASP 6.6.1, as the difference of total energies with and without a core hole, corrected on a surface for the hole's periodic images. Each functional takes the same structure, which r²SCAN+rVV10 in our DFT code relaxed, mostly from a learned potential's proposal. Each element's binding energies are tied to one measured line, so the functionals' agreement on their size shows little, and it's their changes between members that test them. The runs have a frozen core, and on our test molecules r²SCAN's 2p shifts of Al, Si, P and S were on average 6 to 7% larger than all-electron PySCF's, by up to 0.6 eV, and some metals' were off by as large a share or more. A small shift whose initial- and final-state parts nearly cancel can be off by a larger one. A member with unlike atoms of an element gives the sort that its note names. Unless the quantity names an element, that atom can be of another element from one member to the next, as the one that binds comes first. Outside metals each face has its own zero, its vacuum level, so a change of binding energy between faces includes that of their potentials, and spectra wouldn't show it as it stands. Members can differ in their site and coverage, and their own records have the known errors."], "members": [{"member": "SiH2Cl2", "note": "2p3/2 of Si in SiH2Cl2, bonded to 2 H and 2 Cl, and to O of the surface; counted from free SiH2Cl2's Si bonded to 2 H and 2 Cl; its sort is unchecked against measurements", "r²SCAN": -3.93, "HSE06": -3.95, "PBEsol": -3.95}, {"member": "SiCl4", "note": "2p3/2 of Si in SiCl4, bonded to 4 Cl, and to O of the surface; counted from free SiCl4's Si bonded to 4 Cl; its sort is unchecked against measurements", "r²SCAN": -3.87, "HSE06": -3.9, "PBEsol": -3.87}], "agreement": {"margin": 0.1, "all methods": {"on_each_member's_sign": {"agree": 2, "disagree": 0}, "on_each_pair's_order": {"agree": 0, "disagree": 0, "too_close_to_tell": 1}}, "HSE06 against r²SCAN": {"on_each_member's_sign": {"agree": 2, "disagree": 0}, "on_each_pair's_order": {"agree": 0, "disagree": 0, "too_close_to_tell": 1}, "mean_difference": -0.025, "mean_absolute_difference_as_percent_of_the_mean_size": 0.6, "mean_absolute_difference_in_changes_between_members_as_percent_of_their_mean_size": null}, "PBEsol against r²SCAN": {"on_each_member's_sign": {"agree": 2, "disagree": 0}, "on_each_pair's_order": {"agree": 0, "disagree": 0, "too_close_to_tell": 1}, "mean_difference": -0.01, "mean_absolute_difference_as_percent_of_the_mean_size": 0.3, "mean_absolute_difference_in_changes_between_members_as_percent_of_their_mean_size": null}}}, {"quantity": "Cl 2p3/2 binding energy from the clean face's vacuum level, in eV", "methods_and_checks": ["Plane-wave PAW DFT in VASP 6.6.1, as the difference of total energies with and without a core hole, corrected on a surface for the hole's periodic images. Each functional takes the same structure, which r²SCAN+rVV10 in our DFT code relaxed, mostly from a learned potential's proposal. Each element's binding energies are tied to one measured line, so the functionals' agreement on their size shows little, and it's their changes between members that test them. The runs have a frozen core, and on our test molecules r²SCAN's 2p shifts of Al, Si, P and S were on average 6 to 7% larger than all-electron PySCF's, by up to 0.6 eV, and some metals' were off by as large a share or more. A small shift whose initial- and final-state parts nearly cancel can be off by a larger one. A member with unlike atoms of an element gives the sort that its note names. Unless the quantity names an element, that atom can be of another element from one member to the next, as the one that binds comes first. Outside metals each face has its own zero, its vacuum level, so a change of binding energy between faces includes that of their potentials, and spectra wouldn't show it as it stands. Members can differ in their site and coverage, and their own records have the known errors."], "members": [{"member": "SiH2Cl2", "note": "2p3/2 of Cl in SiH2Cl2, bonded to Si; the mean of 1 at 201.04 and 1 at 201.56 in r²SCAN; its sort is unchecked against measurements", "r²SCAN": 201.3, "HSE06": 201.22, "PBEsol": 201.39}, {"member": "SiCl4", "note": "2p3/2 of Cl in SiCl4, bonded to Si; the mean of 2 at 201.43 and 2 at 202.28 in r²SCAN; its sort is unchecked against measurements", "r²SCAN": 201.86, "HSE06": 201.8, "PBEsol": 201.92}], "agreement": {"margin": 0.1, "all methods": {"on_each_member's_sign": {"agree": 2, "disagree": 0}, "on_each_pair's_order": {"agree": 1, "disagree": 0}}, "HSE06 against r²SCAN": {"on_each_member's_sign": {"agree": 2, "disagree": 0}, "on_each_pair's_order": {"agree": 1, "disagree": 0}, "mean_difference": -0.07, "mean_absolute_difference_as_percent_of_the_mean_size": 0.0, "mean_absolute_difference_in_changes_between_members_as_percent_of_their_mean_size": 3.6}, "PBEsol against r²SCAN": {"on_each_member's_sign": {"agree": 2, "disagree": 0}, "on_each_pair's_order": {"agree": 1, "disagree": 0}, "mean_difference": 0.075, "mean_absolute_difference_as_percent_of_the_mean_size": 0.0, "mean_absolute_difference_in_changes_between_members_as_percent_of_their_mean_size": 5.4}}}, {"quantity": "shift from the substrate's own line, of a surface atom that the species has changed, in eV", "methods_and_checks": ["Plane-wave PAW DFT in VASP 6.6.1, as the difference of total energies with and without a core hole, corrected on a surface for the hole's periodic images. Each functional takes the same structure, which r²SCAN+rVV10 in our DFT code relaxed, mostly from a learned potential's proposal. Each element's binding energies are tied to one measured line, so the functionals' agreement on their size shows little, and it's their changes between members that test them. The runs have a frozen core, and on our test molecules r²SCAN's 2p shifts of Al, Si, P and S were on average 6 to 7% larger than all-electron PySCF's, by up to 0.6 eV, and some metals' were off by as large a share or more. A small shift whose initial- and final-state parts nearly cancel can be off by a larger one. A member with unlike atoms of an element gives the sort that its note names. Unless the quantity names an element, that atom can be of another element from one member to the next, as the one that binds comes first. Outside metals each face has its own zero, its vacuum level, so a change of binding energy between faces includes that of their potentials, and spectra wouldn't show it as it stands. Members can differ in their site and coverage, and their own records have the known errors."], "members": [{"member": "SiH2Cl2", "note": "1s of surface O bonded to H and Mg, and to Si of the species; its sort is unchecked against measurements", "r²SCAN": 3.23, "HSE06": 3.28, "PBEsol": 3.02}, {"member": "SiCl4", "note": "1s of surface O bonded to H, and to Si of the species; its sort is unchecked against measurements", "r²SCAN": 3.14, "HSE06": 3.2, "PBEsol": 2.93}], "agreement": {"margin": 0.1, "all methods": {"on_each_member's_sign": {"agree": 2, "disagree": 0}, "on_each_pair's_order": {"agree": 0, "disagree": 0, "too_close_to_tell": 1}}, "HSE06 against r²SCAN": {"on_each_member's_sign": {"agree": 2, "disagree": 0}, "on_each_pair's_order": {"agree": 0, "disagree": 0, "too_close_to_tell": 1}, "mean_difference": 0.055, "mean_absolute_difference_as_percent_of_the_mean_size": 1.7, "mean_absolute_difference_in_changes_between_members_as_percent_of_their_mean_size": null}, "PBEsol against r²SCAN": {"on_each_member's_sign": {"agree": 2, "disagree": 0}, "on_each_pair's_order": {"agree": 0, "disagree": 0, "too_close_to_tell": 1}, "mean_difference": -0.21, "mean_absolute_difference_as_percent_of_the_mean_size": 6.6, "mean_absolute_difference_in_changes_between_members_as_percent_of_their_mean_size": null}}}]}